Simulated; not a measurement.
{"formula": "PtSbP", "space_group": "P2_13", "property": "effective masses", "method": {"name": "r²SCAN without spin–orbit coupling or phonons, as the bare bands' conductivity masses, averaged over each edge's carriers at 300 K", "program": "The DFT code and BoltzTraP2 26.3.1", "known_error": "In our tests against HSE06 with spin–orbit coupling, r²SCAN's mean masses were 8% off for the electrons of 12 semiconductors and 13% off for the holes of nine, which were mostly too light."}, "notes": ["The distance to the next band is the least at one k-point, among the states within 0.1 eV of the edge.", "Spin–orbit coupling on its heavy atoms can change the masses markedly.", "Coordinates of k are in the reciprocal axes of the conventional cell."], "caution": "The crystal's structure or ground state is in some doubt; see the notes after the results.", "values": {"electron_mass_mₑ": 0.22, "electron_density_of_states_mass_mₑ": 0.63, "effective_density_of_conduction_states_at_300_K_per_cm3": 1.3e+19, "conduction_bottom_at": "near k = (0.5, 0.49, 0.49)", "distance_to_the_next_conduction_band_eV": 0.0, "hole_mass_mₑ": 0.22, "hole_density_of_states_mass_mₑ": 1.2, "effective_density_of_valence_states_at_300_K_per_cm3": 3.5e+19, "valence_top_at": "near k = (0.36, 0, 0.33)", "distance_to_the_next_valence_band_eV": 0.66}, "structure": {"cell": {"a": 6.119}, "sites": [["Pt", "4a", 0.0178, 0.0178, 0.0178], ["Sb", "4a", 0.3817, 0.3817, 0.3817], ["P", "4a", 0.6184, 0.6184, 0.6184]], "relaxed_in": "r²SCAN", "starting_structure": "a calculated one from the Alexandria database"}, "ground_state": {"method": "r²SCAN", "program": "dft", "energy_above_hull_meV_per_atom": 83, "magnetic_order": "none"}, "notes_on_the_results": {"notes": ["Two bands meet at the conduction bottom, to within 5 meV.", "The remaining notes are on the crystal's structure and ground state.", "Without spin–orbit coupling, a narrow gap in r²SCAN of a compound of Sb, Te, Hg or Tl can be too wide as well as too narrow."]}, "run_times": {"this_property": ["r²SCAN single point with band energies, 2 runs (12 atoms, 5×5×5 k-mesh): 10 s (bands at 2 k-points) and 13 s (bands at 22 k-points) on 4 vCPUs (AMD EPYC).", "r²SCAN single point with band energies, 5 runs (12 atoms, 5×5×5 k-mesh): from 16 s (bands at 260 k-points) to 51 s (bands at 320 k-points) on 16 vCPUs, summing to 2.2 min.", "BoltzTraP2, band interpolation and Boltzmann transport (12 atoms, 6 bands, 623 irreducible k-points): 13 s on 4 vCPUs (Intel Xeon).", "Together these used 38 vCPU-minutes."]}}